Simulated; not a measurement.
{"film": "amorphous In–Zn oxide (In:Zn = 5:1)", "defect": "one added H", "method": "Plane-wave PAW DFT in VASP 6.6.1, with the potentials In_d, Ga_d_GW, Zn, O and H, at 450 eV, in a periodic amorphous cell of about 72 metal atoms, made self-consistent at the one k-point (¼, ¼, ¼). Each run begins with a rough one in PBEsol, which in a charged cell gives a BRMIX warning, as it starts from neutral atoms. Every run is a single point at a structure that r²SCAN relaxed in our DFT code, in a cell that a learned potential had quenched. A defect's structure is a minimum from a search about one site. It needn't be the lowest there, nor its charge the stable one. The cell has one defect for about 100 O, and a uniform background cancels any charge. Its O are matched to the perfect film's by the least movement, which also names any vacant site, and a distance from the defect is from the nearest of that site and its H. r²SCAN and LAK are meta-GGAs, and HSE06 is a screened hybrid. A quadrupole coupling, as NMR sees it, is C_Q = eQV_zz/h, where V_zz is the largest principal value in size of the electric field gradient at the nucleus, with the atoms at rest and no spin. η is that tensor's asymmetry, from 0 to 1, and near 1 the sign of C_Q means little. Q is 2.85783 for ²H, −25.58 for ¹⁷O, 772 for ¹¹⁵In, 107 for ⁷¹Ga and 122 for ⁶⁷Zn, in mb (Pyykkö, Mol. Phys. 116, 1328, 2018), the last good to 8%. The cores are frozen, so their polarisation is left out. The atoms described are any H, any hydroxyl's O, the nearest metal to any H on metal and, where electrons are trapped, the nearby metal or pair of metals whose spheres gain most s electrons in r²SCAN. Beside an H, those must also match the metals that hold the electrons in our DFT code. If that leaves no O or no metal, the most changed one is added, which is that within 4 Å whose 1s level the defect moves most, up or down. In, Ga and Zn count as bonded to O within 2.65, 2.35 and 2.5 Å, and to H within 2.45, 2.2 and 2.25, and H to O within 1.3.", "film's_making": "The film is modelled by 7 cubic, periodic and stoichiometric cells of 174 atoms, with no surface and no hydrogen of their own. A learned potential cooled each from a melt, at 30 K/ps from 1,900 to 700 K, at no pressure. Most compositions were cooled more slowly, but those like this one then tend to crystallise. 1 more of this film's cells was dropped for beginning to crystallise. r²SCAN relaxed the cells to zero pressure, though a cube keeps a shear stress of about 1 GPa, and aged them: it put a vacancy (neutral, and +2) or a proton at each O, or a hydride beside each metal atom, relaxed, undid that and relaxed again, and kept any form that was over 0.04 eV lower with no O–O or metal–metal bond. A wider search can still find lower ones. A sputtered or ALD film isn't made so, and its structure may differ.", "known_errors": "Against PySCF's r²SCAN with all electrons in 11 small molecules, the gradients at In, Ga and Zn were on average 10 to 12% too small with the usual potentials, and 2 to 4% with semicore ones, which free the next s and p shells. With either they were about 4% too small at O, and 3% too large at H. In four cells of amorphous InGaZnO₄, semicore potentials raised In's by 10%, Ga's by 9% and Zn's by 4%. No value here is corrected for that. In five defects' cells with the usual potentials, a cutoff of 600 eV or four k-points moved an element's in r²SCAN by under 1% on average. No larger cell was tried, and no second code has repeated a film.", "lab_check": "Against seven measured couplings of Zn, Ga and O in crystalline oxides and hydroxides, r²SCAN's median miss was 20%, which misses our bar of 15%, LAK's 20% and HSE06's 18%. r²SCAN's were 20 to 26% too small at three Ga, 43% at the one Zn, and up to 17% too large at three O. With semicore potentials, which we tried afterwards, its median miss was 18%. We found none at In or H, or in a film.", "series": "Quadrupole couplings: added H atoms in amorphous In–Zn oxide (In:Zn = 5:1)", "cell": {"name": "cell 4, site 123", "atoms_with_no_defect": "In60 Zn12 O102", "side_Å": 13.25, "film's_density_g/cm³": 6.63}, "charge": "−1", "hydrogen_is": "a hydroxyl", "atoms_within_4_Å_of_the_defect_or_described_below,_by_their_numbers_in_this_cell,_xyz_in_Å": "H 174: 0.00 0.00 0.00; O 157: 0.15 0.98 0.03; O 155: -0.49 -1.67 0.22; In 58: -0.09 -1.89 -1.80; In 37: -1.99 1.66 0.44; In 16: 0.81 1.61 1.99; O 141: -2.41 0.68 -1.39; O 123: 1.60 0.44 -2.34; O 98: -2.16 0.21 1.90; Zn 65: -2.19 -1.58 1.06; In 53: 0.66 2.20 -1.80; O 93: 1.39 -0.41 2.54; In 27: 1.15 -2.34 1.38; O 88: 1.94 -2.12 -0.78; In 34: 3.04 -0.37 -1.19; O 138: -0.66 3.06 1.37; O 139: 3.16 1.32 0.07; O 99: -1.62 3.29 -1.39; O 77: -0.45 1.67 -3.55", "about_this_form": ["In r²SCAN this form's highest filled level lies over the conduction edge or within 0.3 eV of it, so in a larger cell the band may take its electrons.", "Its H is bonded as at charge +1, and metals nearby trap the two further electrons. Except in Ga-rich films with no In, such forms nearly always lie over their site's form at +1 in HSE06, even with the Fermi level at the conduction edge.", "The film doesn't go back once this defect is undone, so its changes include a lasting rearrangement."], "nuclei": [{"nucleus": "²H of atom 174", "is": "a hydroxyl's H", "neighbours_(and_how_many_O_each_metal_has)": "nearest O at 0.995 and 1.75 Å; its O has In at 2.17 Å (5 O), In at 2.25 Å (6 O), In at 2.28 Å (6 O)", "C_Q_MHz": {"r²SCAN": 0.207, "LAK": 0.206, "HSE06": 0.208}, "η": {"r²SCAN": 0.04, "LAK": 0.04, "HSE06": 0.04}}, {"nucleus": "¹⁷O of atom 157", "is": "a hydroxyl's O", "neighbours_(and_how_many_O_each_metal_has)": "In at 2.17 Å (5 O), In at 2.25 Å (6 O), In at 2.28 Å (6 O); H at 0.995 Å", "from_the_defect_Å": 0.99, "in_the_perfect_film": "In at 2.19 Å (5 O), In at 2.21 Å (5 O), In at 2.23 Å (6 O), In at 2.34 Å (5 O)", "moved_from_there_Å": 0.22, "in_the_perfect_film_in_r²SCAN": {"C_Q_MHz": 2.07, "η": 0.81}, "C_Q_MHz": {"r²SCAN": -4.9, "LAK": -5.18, "HSE06": -4.87}, "η": {"r²SCAN": 0.71, "LAK": 0.65, "HSE06": 0.74}}, {"nucleus": "¹¹⁵In of atom 58", "is": "a metal with a share of the trapped electrons", "neighbours": "O at 2.07, 2.26 and 2.28 Å; nearest metal In at 2.93 Å", "from_the_defect_Å": 2.61, "in_the_perfect_film": "O at 2.02, 2.07, 2.21, 2.27 and 2.36 Å; nearest metal In at 3.19 Å", "moved_from_there_Å": 1.06, "s_electrons_gained_in_r²SCAN": 0.23, "in_the_perfect_film_in_r²SCAN": {"C_Q_MHz": 325, "η": 0.93}, "C_Q_MHz": {"r²SCAN": -422, "LAK": -435, "HSE06": -449}, "η": {"r²SCAN": 0.55, "LAK": 0.53, "HSE06": 0.55}}], "other_atoms_within_4_Å": {"columns": "the atom (and its neighbours), its distance from the defect in Å, C_Q in MHz in the perfect film in r²SCAN, the same here in r²SCAN, LAK and HSE06, and η here in r²SCAN", "rows": ["O 155 (In2Zn) 1.75 3.57 3.17 2.87 3.37 0.53", "In 37 (6 O) 2.63 103 63 62 64 0.35", "In 16 (5 O) 2.69 -351 117 115 122 0.60", "O 141 (In3) 2.86 3.41 4.24 3.97 4.47 0.22", "O 123 (In3, was In4) 2.87 -1.98 4.62 4.19 4.95 0.14", "O 98 (In2Zn) 2.89 -3.96 -3.82 -3.48 -4.19 0.94", "Zn 65 (4 O) 2.90 -25.8 19.6 19.8 20.0 0.82", "In 53 (6 O, was 5 O) 2.92 306 -298 -296 -314 0.50", "O 93 (In3Zn, was In3) 2.93 5.85 -1.99 -1.81 -2.21 0.49", "In 27 (6 O) 2.95 -71 -116 -115 -123 0.72", "O 88 (In4) 2.98 1.93 -1.88 -1.73 -2.07 0.77", "In 34 (5 O) 3.29 -102 -179 -179 -188 0.83", "O 138 (In3Zn) 3.41 3.84 2.95 2.73 3.13 0.38", "O 139 (In3) 3.42 4.93 3.63 3.23 3.97 0.57", "O 99 (In5, was In4) 3.92 2.19 2.34 2.21 2.51 0.73", "O 77 (In4) 3.95 2.47 0.97 0.91 1.07 0.14"]}, "run_times": ["r²SCAN ground state, with core levels and field gradients, in VASP, 2 runs (174 to 175 atoms): 573 to 588 s each on 16 vCPUs (AMD EPYC, Intel Xeon).", "LAK ground state, with core levels and field gradients, in VASP (175 atoms): 697 s on 16 vCPUs (Intel Xeon).", "HSE06 ground state, with core levels and field gradients, in VASP (175 atoms): 2,729 s on 16 vCPUs (Intel Xeon)."]}